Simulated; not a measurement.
{"formula": "Mg2WO5", "space_group": "Cmcm", "property": "lattice thermal conductivity", "of": {"temperature_K": 600}, "method": {"name": "the phonons' Boltzmann equation with three-phonon, four-phonon and isotope scattering, and wave-like tunnelling between branches, on forces from r²SCAN", "program": "The DFT code, phono3py 4.13 and FourPhonon 1.3, with our own scripts for the force constants", "known_error": "In our tests near 300 K, some in PBEsol, crystals that were too anharmonic for this method or had imaginary modes came out at 0.3 to 4 times the measured value."}, "notes": ["The crystal is taken as perfectly ordered, and any mixing of its elements on one kind of site, as in a solid solution, would usually lower the conductivity, and greatly if their masses differ widely.", "Wavevectors q are in the reciprocal axes of the conventional cell.", "The values leave out spin–orbit coupling.", "The remaining notes are on the crystal's structure and ground state.", "The gap in r²SCAN is typically 20 to 30% too narrow, by our tests."], "caution": "Some of these results are doubtful; see the notes after them.", "structure": {"cell": {"a": 3.804, "b": 10.061, "c": 10.006}, "sites": [["Mg", "8f", 0, 0.1426, 0.0576], ["W", "4c", 0, 0.8223, 0.25], ["O", "4c", 0, 0.2838, 0.25], ["O", "8f", 0, 0.0446, 0.6243], ["O", "8f", 0, 0.2995, 0.5947]], "relaxed_in": "r²SCAN", "starting_structure": "a calculated one from the Alexandria database"}, "values": {"conductivity_W_per_m_K": null}, "ground_state": {"method": "r²SCAN", "program": "dft", "energy_above_hull_meV_per_atom": 74, "magnetic_order": "none"}, "notes_on_the_results": {"notes": ["The conductivity isn't settled, since at 600 K the calculated widths of its phonons are on average 10.0% of their frequencies, and we trust this perturbation theory only up to 8%. The fitted force constants give no imaginary phonon.", "The solution itself came to 2.20 W/(m K), as a mean over directions. That and the figures below may be far off, and count as no values. In our tests, crystals that were too anharmonic mostly came out at 0.4 to 0.9 times their measured conductivities, but CuI at 4 times. The force constants were fitted to the forces in 86 randomly displaced supercells, with Born charges found by perturbation theory with r²SCAN.", "By direction, the solution came to 3.21 W/(m K) along a, 1.53 along b and 1.86 along c.", "The heat capacity is 3.16 MJ/(m³ K). In displacements as large as classical thermal motion's, the cubic forces are 21% of the harmonic ones. The strongest bonds set that figure, which says little of a loosely held atom. Over all the modes, most of which carry little heat, the phonons' widths are on average 10.0% of their frequencies. Four-phonon collisions make 26% of the scattering of those that carry the heat.", "Half of the heat is carried by phonons below 77 cm⁻¹, and nine tenths below 401, in a spectrum that reaches 933. Half is carried by free paths of over 2.9 nm, in modes that hold 1.6% of the heat capacity. Half is carried by phonons that are faster than 3.2 km/s, and half by those that live longer than 0.87 ps. These medians follow whichever modes still carry the heat, so more scattering can raise them. Those figures are of the mean over directions. In the worst one, half of the heat is carried by modes that hold 0.29% of the heat capacity, and the carriers' velocities have a median component that way of 2.1 km/s, and their lifetimes a median of 1.8 ps. In the best, those are 0.84%, 3.0 km/s and 0.87 ps.", "By frequency, in steps of 100 cm⁻¹ from zero, the shares of the heat are 57, 16, 9, 8, 3 and 2%, with 5% above 600. By branch, counted from the lowest at each wavevector, the first 6 carry 16, 15, 14, 13, 4 and 3%, and the other 42 together 35%.", "These are the 8 modes with the largest shares of the heat on this mesh of 550 wavevectors, each with its number of equivalent wavevectors, its frequency, speed and lifetime, and their joint share: branch 1 at q = (1/11, 0, 0), ×2, 21 cm⁻¹, 2.8 km/s, 41 ps, 4.4%; branch 2 at q = (1/11, 0, 0), ×2, 29 cm⁻¹, 3.5 km/s, 17 ps, 2.7%; branch 3 at q = (0, 1/5, 1/5), ×4, 36 cm⁻¹, 3.6 km/s, 10 ps, 2.5%; branch 4 at q = (0, 1/5, 0), ×2, 38 cm⁻¹, 5.5 km/s, 6.9 ps, 2.1%; branch 2 at q = (1/11, 1/5, 1/5), ×8, 43 cm⁻¹, 3.2 km/s, 5.1 ps, 1.9%; branch 4 at q = (0, 0, 1/5), ×2, 44 cm⁻¹, 5.8 km/s, 5.0 ps, 1.8%; branch 3 at q = (1/11, 1/5, 0), ×4, 67 cm⁻¹, 6.7 km/s, 1.8 ps, 1.6%; branch 2 at q = (1/11, 1/5, 0), ×4, 37 cm⁻¹, 3.3 km/s, 7.1 ps, 1.6%. The modes nearest Γ also stand for the longer waves that the mesh misses, so their shares, and those of the lowest frequencies, depend on the mesh. The four-phonon rates are sampled at random, so the lifetime and share of a mode that is scattered mostly that way can be far off.", "It would be 23% higher without four-phonon scattering, the same with one isotope of each element, and the same by relaxation times, which treat every collision as resisting the flow. Tunnelling between modes gives 42% of it, or 0.93 W/(m K), which is left out of the shares of the heat above. Our own correction for the longest sound waves, which phono3py's mesh samples poorly, gives 7% of the conductivity. In grains of 100 nm, whose walls scatter every phonon, it is 2.06 W/(m K), or 94% as much. Of the heat in those grains, tunnelling aside, half is carried below 92 cm⁻¹ and nine tenths below 422, and the lowest three branches carry 41%. With the bulk crystal's tunnelling, the conductivity within such a grain is 2.97 W/(m K) along a, 1.42 along b and 1.79 along c. Tunnelling isn't calculated again for the mean values without four-phonon scattering, with one isotope of each element and in grains, but is held at 0.93 W/(m K).", "By the fitted force constants, the lowest optical mode at Γ is 36 cm⁻¹, moving the atoms mostly along a, with 98% of its kinetic energy on W; and the lowest mode of the waves that double the cell, at q = (0, 0, 1/2), is 34 cm⁻¹, moving the atoms mostly along a, with 95% of its kinetic energy on W. Under 40 cm⁻¹ the fit can be off by tens of cm⁻¹, and can hide a weak instability.", "At 600 K its phonons are strongly damped. Heat then also shifts their frequencies, which is left out, and can change the value by a third or more.", "Its harmonic spectrum, by frozen waves, leaves it unsettled whether any mode is imaginary. The lowest came out at 5i cm⁻¹ at q = (0, 1/2, 0)."]}, "run_times": {"this_property": ["Drawing of randomly displaced supercells: 2 s on 4 vCPUs (AMD EPYC).", "r²SCAN single point, 84 runs: from 9 s (64 atoms, 6 k-points) to 24 s (80 atoms, 8 k-points) on 16 vCPUs (AMD EPYC), summing to 18 min.", "r²SCAN single point, 6 runs (48 atoms): from 19 s (2×2×2 k-mesh) to 26 s (8 k-points) on 4 vCPUs (AMD EPYC), summing to 2.2 min.", "r²SCAN DFPT permittivity and Born charges with their ground state (16 atoms, 48 k-points, further k-points of its own for the field's response): 13 s on 16 vCPUs (AMD EPYC).", "phono3py and FourPhonon, phonon Boltzmann transport with three-phonon scattering and randomly sampled four-phonon processes, after a fit of force constants to given forces (16 atoms, 550 three-phonon q-points): 3.7 min on 16 vCPUs (AMD EPYC).", "Together these used 6.0 vCPU-hours."]}}